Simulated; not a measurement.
{"step": "PH2* → PH* + H*", "face": "β-Mo₂N(001)", "about": "Part of a network of reactions for the thermal atomic layer deposition of Mo2N on itself. The slab was cut from the crystal at rev-vdW-DF2's lattice (a = 4.244, c = 7.987 Å), and is 10.3 Å thick, with its lowest 67% of atoms held and Mo and N outermost. In rev-vdW-DF2 it had the lowest surface energy of 12 endings with the film's own formula, of 8 low-index faces that aren't polar, each in its smallest cell. In rev-vdW-DF2's tests of this slab with Cl, CO and an adatom, a finer k-mesh than the energies' moved an energy of adsorption by up to 0.03 eV (1.3%), a wider cell (where the site was the same) by 0.01 eV (0.4%), and more held layers by 0.01 eV (0.6%), where the percentages are of those energies' mean size. In rev-vdW-DF2 3.5% of the bulk crystal's phonon modes are imaginary, down to 125i cm⁻¹, so it may distort, though this slab didn't. By that functional's static energies this ending would take up more N wherever the film is stable, so a lone fragment here binds to a face that would probably be partly covered. Vibrations are taken on a rigid slab, so by the reduced mass the stretch of a bond to one of its N, other than H's, can be a quarter or more too low. The film is taken to be this form of the crystal, though it may grow in another, or be amorphous.", "method": "Plane-wave PAW DFT in our DFT code. rev-vdW-DF2 made the structures and vibrations, from starts that learned potentials proposed, and r²SCAN+rVV10, optB88-vdW and RPBE are single points on those structures. optB88-vdW is close kin to rev-vdW-DF2, so their agreement shows little, and RPBE has no dispersion, so it binds large fragments too weakly. A star marks what is adsorbed. Each fragment is alone in its cell on a clean face, where a film that grows is crowded and rough. Energies are electronic, with no zero-point energy unless they say so. The slab is Mo72N36, with its lowest 72 atoms held, in a cell of 1.08 nm² by 27.5 Å, with a dipole correction. Its k-mesh is 2×2 shifted for structures and 3×3 shifted for energies, which are extrapolated from a Gaussian smearing of 0.2 eV. Each energy had a search for lower electronic states. rev-vdW-DF2's also tested for a magnet, and the other methods have spin only where it found one. Wavenumbers are with the slab held still, so by the reduced mass the stretch of a bond to one of its atoms is too low, by up to about half where that atom is much the lighter. Reactants and products are each at their lowest found, and apart, from runs that aren't among those timed here. Atoms count as bonded within 1.22 times the sum of their covalent radii plus 0.1 Å, and hollows of different stacking aren't told apart.", "search": "The learned potential PET-MAD began 18 scans and 40 guesses with the bonds half made, and refined the lowest, which it also tried at 24 other places. Another learned potential climbed from 32 copies of the lowest tops. DFT tried 3 of the lowest paths, and a lower one may exist. Moves between sites and conformers are taken to be faster than the step. One calculator jumped between all these structures, which is the likely cause of any warning on its trajectory's energy.", "known_errors": ["Against 15 barriers of small molecules on Ru, Rh, Ir and NiAl, derived from measurements (three are those of functionals that match molecular beams, one of them RPBE), the mean absolute error was 0.41 eV (46% of the mean size) in rev-vdW-DF2, 0.50 (55%) in r²SCAN+rVV10, 0.35 (39%) in optB88-vdW and 0.16 (18%) in RPBE. On average rev-vdW-DF2 put the 7 from the gas 0.56 eV (77%) too low, the 5 splittings on the surface 0.29 eV (31%) too low and the 3 recombinations 0.28 eV (22%) too high. In rev-vdW-DF2, 29 differences between them of over 0.2 eV (0.87 on average) were 58% off, and 86% had the right sign. So rev-vdW-DF2 missed our pass mark (0.2 eV and 25%, with differences under 50% off and 85% right in sign). RPBE met it. Trends between faces are barely tested. No measured case had a halogen, a precursor or a large ligand, or was on Mo or a silicide.", "A random 162 steps were searched again on PET-MAD alone, about three times as hard and from another seed. In rev-vdW-DF2 its top was over 0.1 eV lower (about 14% of a typical barrier) in 24, and that much higher in 11. Only 10 of the lower ones were converged saddles that lead to the products, and those were at most 0.5 eV lower.", "As a test of the program alone, VASP made r²SCAN+rVV10 single points on the same structures for 1099 steps of smaller fragments without spin. Its barriers differed from our DFT code's by a mean 0.004 eV (0.6% of their mean size), and by at most 0.03."], "outcome": "The top is a saddle that was converged on DFT's forces, with a negative curvature along its mode. DFT relaxations from its two sides gave the structures before and after it. Those could stop at 0.05 eV/Å, so either may be a shelf and no true minimum. The saddle's mode hardly changes the reacting P–H distance, so it's mainly another motion, such as a turn, a slide or an approach to the slab.", "top_above_the_reactants_eV": {"rev-vdW-DF2": 0.03, "r²SCAN+rVV10": 0.03, "optB88-vdW": 0.06, "RPBE": 0.1, "range": "0.07 eV, of values near zero (0.03 eV without RPBE)"}, "reaction_energy_eV": {"rev-vdW-DF2": -1.21, "r²SCAN+rVV10": -1.17, "optB88-vdW": -1.06, "RPBE": -1.0, "range": "0.21 eV, 19% of their mean size (0.15 eV without RPBE)", "signs": "agree"}, "rates": {"about": "By transition-state theory, at kT/h over the highest in free energy of the top and the two sides, with no tunnelling, diffusion or count of equivalent paths. Where two fragments meet, a constant is per site, and is to be multiplied by both coverages. The adsorbate's atoms vibrate harmonically on a rigid slab, with imaginary modes and those under 50 cm⁻¹ raised to that, which understates the entropy of what is loosely bound.", "°C": [200, 300, 400], "forward": {"rev-vdW-DF2_zero_point_change_to_the_top_eV": -0.04, "rev-vdW-DF2_prefactor_over_the_top_at_300_°C_per_s": "3.7e+12", "log10_rate_constant_per_s": {"rev-vdW-DF2": [12.6, 12.7, 12.7], "r²SCAN+rVV10": [12.7, 12.7, 12.7], "optB88-vdW": [12.3, 12.4, 12.4], "RPBE": [11.9, 12.0, 12.1], "range": [0.8, 0.7, 0.6], "range_without_RPBE": [0.4, 0.3, 0.3]}}, "backward": {"rev-vdW-DF2_zero_point_change_to_the_top_eV": 0.07, "rev-vdW-DF2_prefactor_over_the_top_at_300_°C_per_s": "8.1e+12", "log10_rate_constant_per_s": {"rev-vdW-DF2": [-1.0, 1.4, 3.1], "r²SCAN+rVV10": [-0.6, 1.8, 3.4], "optB88-vdW": [0.2, 2.4, 4.0], "RPBE": [0.5, 2.6, 4.2], "range": [1.5, 1.2, 1.1], "range_without_RPBE": [1.2, 1.0, 0.9]}}}, "in_rev-vdW-DF2": {"apart": {"PH2*": "P to 2 Mo", "H*": "H to 4 Mo", "PH*": "P to 4 Mo"}, "along_the_path": {"before": {"eV_against_the_top_on_the_structures_mesh": -0.03, "parting_P1–H2_Å": 1.43, "bonded": "P to 2 Mo"}, "top": {"eV_against_the_top_on_the_structures_mesh": 0.0, "parting_P1–H2_Å": 1.45, "bonded": "P to 3 Mo"}, "after": {"eV_against_the_top_on_the_structures_mesh": -1.2, "parting_P1–H2_Å": 4.38, "bonded": "P to 4 Mo; H to 3 Mo"}}, "at_the_top": {"bonds_to_the_slab_Å": {"P1–Mo(s)": [2.48, 2.52, 3.02]}, "own_bonds_Å": {"P1–H2": 1.45, "P1–H3": 1.44}, "bader_charge_e": -0.44, "bader_charges_e": {"P1": 0.46, "H2": -0.47, "H3": -0.43}, "work_function_eV": {"clean": 4.15, "with_it": 4.12}, "d_band_centre_of_the_bonded_atoms_when_clean_eV": -0.32, "largest_move_of_a_slab_atom_Å": 0.13, "wavenumbers_cm-1": "58i 161 270 309 400 430 1041 2100 2220", "structure_Å": "P1 0.00 0.00 1.56; H2 -1.40 0.15 1.90; H3 0.45 0.10 2.92; Mo(s) 0.94 1.34 -0.31; Mo(s) -1.96 1.39 -0.26; Mo(s) 0.89 -1.55 -0.21"}}, "doubts": ["Some of these results are doubtful; see the notes after them."], "notes_on_the_results": {"doubts": ["PH* had the program's warning on its electronic state: density in vacuum."]}, "run_times": ["a search for a fragment's poses with the learned potential PET-MAD (111 atoms): 258 s on 16 vCPUs (AMD EPYC).", "a search for a step's saddles with the learned potential PET-MAD (111 atoms): 1,342 s on 16 vCPUs (AMD EPYC).", "rev-vdW-DF2 search for a saddle and its ends in our DFT code, with the learned potential PET-MAD choosing the steps, 2 runs (111 atoms): 743 to 810 s each on 16 vCPUs (AMD EPYC).", "rev-vdW-DF2 relaxation of a slab in our DFT code (108 atoms): 56 s on 16 vCPUs (AMD EPYC).", "rev-vdW-DF2 single point on a slab in our DFT code, with a search for lower electronic states, 3 runs (108 to 111 atoms): 31 to 1,487 s each on 16 vCPUs (AMD EPYC, Intel Xeon).", "r²SCAN+rVV10 single point on a slab in our DFT code, with a search for lower electronic states, 2 runs (108 to 111 atoms): 227 to 233 s each on 16 vCPUs (AMD EPYC).", "optB88-vdW single point on a slab in our DFT code, with a search for lower electronic states, 2 runs (108 to 111 atoms): 70 to 95 s each on 16 vCPUs (AMD EPYC, Intel Xeon).", "RPBE single point on a slab in our DFT code, with a search for lower electronic states, 2 runs (108 to 111 atoms): 122 to 162 s each on 16 vCPUs (Intel Xeon).", "searches for saddles and their ends with a learned potential, and not DFT (111 atoms): 32 s on one shared H100.", "rev-vdW-DF2 force constants of an adsorbate by finite differences in our DFT code (111 atoms): 423 s on 16 vCPUs (AMD EPYC)."]}